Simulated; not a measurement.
{"material": "NbB₂ on diamond(001)", "family": "contacts to diamond", "design": {"semiconductor": "diamond", "face": "(001)", "contact": "NbB2", "termination": null}, "name": "NbB₂ on diamond(001)", "semiconductor": "diamond", "semiconductor_face": "(001)", "contact": "NbB2", "contact_structure": "AlB₂ type", "contact_space_group": "P6/mmm", "spin": "none, so any magnetic order is left out", "terminating_element": null, "segregated_element": null, "method": "Periodic cells of alternating semiconductor and contact, each with two interfaces and its own orientation of the contact, which takes the strain. The learned potential PET-MAD chose each cell's endings and arrangement. Our DFT code then relaxed all but the semiconductor's middle in r²SCAN (PAW, 480 eV). A barrier joins r²SCAN's Fermi level to the bulk's HSE06 band edges through the electrostatic potential in that middle, with spin–orbit coupling in the valence edge. It and the interface energy are means of the cell's two interfaces. The interface energy is against the bulk semiconductor and the strained contact, whose strain energy is the learned potential's, at the chemical potentials given, which are in the middle of any range that is left free, and against the pure element for any added atoms. That with no reservoir has each cell at the potentials that favour it least, of those that the two crystals allow. A relaxation has settled once its forces are under 0.12 eV/Å and the next step promises under 0.03 eV, or once they are under 0.35 eV/Å and two steps have gained under 0.03 eV.", "check_against_measurements": {"summary": "This method failed its comparison with measurements on such contacts. Against published hole barriers of 38 contacts on bare or terminated diamond, it was 0.62 eV off (root mean square), and 0.31 eV too high on average. The difference between two contacts or terminations was 0.66 eV off, which ties with the 0.67 eV of predicting none. Compounds and interface energies are unchecked. That comparison came before terminated faces were made to keep their order, and a rerun of most of those cases was no better. The calculated gap is 5.30 eV, against a measured 5.47 (as quoted by Baumann and Nemanich, Journal of Applied Physics 83, 2072, 1998). So these values are this method's, and aren't known to be a real contact's.", "properties": {}}, "notes": ["every interface is clean and at 0 K; the search lets the outer 3 to 4 Å of each crystal mix, which for a reactive metal can take up most or all of the contact, as that may be only 11 Å thick", "the search is short and can miss the lowest arrangement, and the barriers have no image lowering or band bending", "the k-mesh is shifted to leave out the zone's centre, so states at a band's very edge aren't sampled; a negative barrier means that the Fermi level lies in the band, and its size is rough", "VASP supplied the band edges' small steps from the k-mesh to the true extrema, and the spin–orbit shift"], "electron_barrier_eV": 4.26, "hole_barrier_eV": 1.04, "hse06_band_gap_eV": 5.3, "interface_energy_J_per_m2": 4.33, "interface_energy_with_no_reservoir_J_per_m2": 5.25, "values_are": "means over the cells", "cells_without_a_result": 0, "barrier_standard_error_eV": 0.29, "barrier_standard_error_is": "from these cells' scatter", "chemical_potentials_against_the_elements_eV": {"C": 0.0, "Nb": -1.13, "B": -0.57}, "cells": [{"contact_face": "(10-10)", "contact_strains_percent": [2.7, -4.2], "area_angstrom2": 50.7, "formula": "C163B50Nb30", "electron_barrier_eV": 4.55, "hole_barrier_eV": 0.75, "interface_energy_J_per_m2": 4.19, "rough_electron_barriers_at_the_semiconductors_upper_and_lower_faces_from_the_field_in_its_middle_eV": [4.62, 4.47], "k_mesh": [4, 4, 1], "largest_force_eV_per_angstrom": 0.244, "relaxation_settled": true, "thickest_mixed_layer_angstrom": 0.0, "contact_atoms": 80, "contact_atoms_over_3.6_angstrom_from_the_semiconductors": 55, "structure_from_the_learned_potential": {"lattice_angstrom": [[5.035, 5.035, 0.0], [-5.035, 5.035, 0.0], [-1.098, -0.435, 34.272]], "species": ["Nb", "Nb", "Nb", "Nb", "Nb", "B", "B", "B", "B", "B", "B", "B", "B", "B", "B", "Nb", "Nb", "Nb", "Nb", "Nb", "C", "C", "C", "C", "C", "C", "C", "C", "C", "C", "C", "C", "C", "C", "C", "C", "C", "C", "C", "C", "C", "C", "C", "C", "C", "C", "C", "C", "C", "C", "C", "C", "C", "C", "C", "C", "C", "C", "C", "C", "C", "C", "C", "C", "C", "C", "C", "C", "C", "C", "C", "C", "C", "C", "C", "C", "C", "C", "C", "C", "C", "C", "C", "C", "C", "C", "C", "C", "C", "C", "C", "C", "C", "C", "C", "C", "C", "C", "C", "C", "C", "C", "C", "C", "C", "C", "C", "C", "C", "C", "C", "C", "C", "C", "C", "C", "C", "C", "C", "C", "C", "C", "C", "C", "C", "C", "C", "C", "C", "C", "C", "C", "C", "C", "C", "C", "C", "C", "C", "C", "C", "C", "C", "C", "C", "C", "C", "C", "C", "C", "C", "C", "C", "C", "C", "C", "C", "C", "C", "C", "C", "C", "C", "C", "C", "C", "C", "C", "C", "C", "C", "C", "C", "C", "C", "C", "C", "C", "C", "C", "C", "C", "C", "Nb", "Nb", "Nb", "Nb", "Nb", "B", "B", "B", "B", "B", "B", "B", "B", "B", "B", "Nb", "Nb", "Nb", "Nb", "Nb", "B", "B", "B", "B", "B", "B", "B", "B", "B", "B", "Nb", "Nb", "Nb", "Nb", "Nb", "B", "B", "B", "B", "B", "B", "B", "B", "B", "B", "Nb", "Nb", "Nb", "Nb", "Nb", "B", "B", "B", "B", "B", "B", "B", "B", "B", "B"], "cartesian_positions_angstrom": [[1.034, 8.063, -14.446], [-1.019, 2.007, -14.444], [0.008, 5.036, -14.416], [3.015, 4.026, -14.408], [-3.0, 6.044, -14.408], [5.04, 5.034, -13.54], [-1.99, 4.04, -13.529], [2.002, 6.028, -13.526], [1.014, 2.979, -13.473], [-1.001, 7.09, -13.472], [2.523, 7.551, -12.654], [-1.439, 5.596, -12.632], [1.45, 4.469, -12.63], [-0.422, 8.614, -12.592], [0.436, 1.45, -12.591], [3.342, 5.446, -11.758], [-3.325, 4.622, -11.76], [0.525, 6.556, -11.741], [-0.514, 3.507, -11.742], [-2.507, 7.553, -11.603], [-0.212, 8.499, -11.043], [0.22, 1.57, -11.041], [2.542, 4.171, -9.738], [-2.528, 5.911, -9.734], [2.529, 5.838, -9.726], [-0.03, 9.198, -9.721], [0.036, 0.886, -9.727], [-2.524, 4.248, -9.723], [0.0, 4.242, -9.715], [0.0, 5.835, -9.709], [-1.261, 6.209, -8.911], [1.262, 3.874, -8.929], [-1.262, 3.893, -8.916], [1.26, 6.194, -8.908], [-3.772, 3.858, -8.91], [3.784, 6.217, -8.909], [3.772, 3.875, -8.862], [-3.763, 6.2, -8.875], [1.268, 7.555, -8.094], [-1.266, 2.528, -8.096], [-1.26, 7.557, -8.08], [1.262, 2.52, -8.087], [1.266, 5.031, -7.911], [-1.262, 5.046, -7.911], [3.793, 5.044, -7.904], [-3.783, 5.033, -7.908], [2.517, 2.52, -7.166], [0.009, 7.554, -7.163], [2.519, 7.56, -7.175], [0.005, 2.524, -7.164], [0.004, 5.043, -7.063], [2.52, 5.05, -7.054], [-2.521, 5.032, -7.062], [0.006, 10.073, -7.047], [-2.524, 6.307, -6.225], [0.002, 3.774, -6.224], [2.52, 3.771, -6.223], [-0.002, 6.303, -6.219], [-2.518, 3.756, -6.224], [0.008, 1.282, -6.222], [0.005, 8.803, -6.222], [2.514, 6.321, -6.222], [-1.259, 6.301, -5.33], [1.257, 6.314, -5.328], [1.261, 8.796, -5.334], [-1.264, 3.769, -5.344], [-1.263, 8.794, -5.335], [1.264, 3.765, -5.333], [-1.259, 1.277, -5.335], [1.266, 1.279, -5.33], [3.779, 5.034, -4.452], [-3.774, 5.038, -4.454], [-1.259, 5.032, -4.45], [1.256, 5.039, -4.451], [-1.262, 7.553, -4.434], [1.259, 7.557, -4.431], [-1.262, 2.521, -4.448], [1.261, 2.522, -4.435], [0.0, 0.0, -3.561], [0.0, 2.518, -3.561], [-2.518, 2.518, -3.561], [-2.518, 5.036, -3.561], [2.518, 2.518, -3.561], [2.518, 5.036, -3.561], [0.0, 5.036, -3.561], [0.0, 7.553, -3.561], [0.0, 1.259, -2.67], [0.0, 3.777, -2.67], [-2.518, 3.777, -2.67], [-2.518, 6.294, -2.67], [2.518, 3.777, -2.67], [2.518, 6.294, -2.67], [0.0, 6.294, -2.67], [0.0, 8.812, -2.67], [-3.777, 3.777, -1.78], [1.259, 1.259, -1.78], [-1.259, 1.259, -1.78], [-1.259, 3.777, -1.78], [-1.259, 6.294, -1.78], [3.777, 3.777, -1.78], [1.259, 3.777, -1.78], [1.259, 6.294, -1.78], [-3.777, 5.036, -0.89], [1.259, 2.518, -0.89], [-1.259, 2.518, -0.89], [-1.259, 5.036, -0.89], [-1.259, 7.553, -0.89], [3.777, 5.036, -0.89], [1.259, 5.036, -0.89], [1.259, 7.553, -0.89], [-2.518, 2.518, 0.0], [-2.518, 5.036, 0.0], [0.0, 0.0, 0.0], [0.0, 2.518, 0.0], [0.0, 5.036, 0.0], [0.0, 7.553, 0.0], [2.518, 2.518, 0.0], [2.518, 5.036, 0.0], [-2.518, 3.777, 0.89], [-2.518, 6.294, 0.89], [0.0, 1.259, 0.89], [0.0, 3.777, 0.89], [0.0, 6.294, 0.89], [0.0, 8.812, 0.89], [2.518, 3.777, 0.89], [2.518, 6.294, 0.89], [-1.259, 1.259, 1.78], [-1.259, 3.777, 1.78], [-3.777, 3.777, 1.78], [1.259, 1.259, 1.78], [1.259, 3.777, 1.78], [1.259, 6.294, 1.78], [-1.259, 6.294, 1.78], [3.777, 3.777, 1.78], [-1.259, 2.518, 2.67], [-1.259, 5.036, 2.67], [-3.777, 5.036, 2.67], [1.259, 2.518, 2.67], [1.259, 5.036, 2.67], [1.259, 7.553, 2.67], [-1.259, 7.553, 2.67], [3.777, 5.036, 2.67], [0.0, 0.0, 3.561], [0.0, 2.518, 3.561], [-2.518, 2.518, 3.561], [-2.518, 5.036, 3.561], [2.518, 2.518, 3.561], [2.518, 5.036, 3.561], [0.0, 5.036, 3.561], [0.0, 7.553, 3.561], [-2.519, 3.78, 4.396], [-0.002, 3.78, 4.398], [2.52, 3.782, 4.404], [-0.0, 8.814, 4.412], [-2.521, 6.291, 4.497], [-0.001, 6.296, 4.5], [2.514, 6.284, 4.508], [0.002, 1.249, 4.508], [-1.266, 3.775, 5.236], [-3.762, 3.763, 5.259], [1.258, 3.794, 5.244], [3.771, 3.782, 5.263], [1.252, 6.293, 5.425], [-1.277, 6.295, 5.422], [-3.776, 6.297, 5.428], [-1.244, 1.256, 5.434], [-1.276, 2.617, 6.216], [1.269, 7.623, 6.247], [1.265, 2.632, 6.223], [-1.267, 4.939, 6.247], [-1.263, 7.646, 6.253], [1.244, 4.964, 6.271], [-3.776, 4.917, 6.29], [3.787, 4.94, 6.303], [0.01, 7.949, 7.02], [-0.009, 2.972, 7.019], [-0.021, 4.597, 7.029], [2.502, 3.0, 7.046], [-2.501, 2.876, 7.086], [2.505, 4.638, 7.082], [-2.51, 4.55, 7.096], [0.019, 9.568, 7.109], [-0.034, 2.37, 8.373], [2.919, 6.584, 9.018], [-4.106, 5.542, 9.024], [-1.093, 4.605, 9.023], [1.994, 3.603, 9.105], [-0.084, 7.694, 9.144], [-0.076, 2.59, 9.931], [0.897, 5.611, 9.949], [-2.081, 6.608, 9.959], [-3.105, 3.546, 9.988], [3.958, 4.617, 9.998], [1.437, 7.092, 10.834], [-2.614, 5.097, 10.833], [-0.591, 1.074, 10.837], [0.419, 4.106, 10.848], [-1.596, 8.126, 10.866], [-1.593, 3.096, 11.75], [-0.599, 6.096, 11.767], [1.429, 2.074, 11.766], [2.431, 5.103, 11.772], [0.43, 9.134, 11.773], [-1.596, 8.122, 12.669], [-0.585, 1.083, 12.654], [1.426, 7.11, 12.658], [0.416, 4.088, 12.657], [-2.602, 5.1, 12.656], [3.944, 4.601, 13.567], [-0.086, 2.583, 13.566], [-3.099, 3.587, 13.566], [0.92, 5.603, 13.567], [-2.101, 6.612, 13.57], [2.938, 6.614, 14.458], [-1.09, 4.601, 14.46], [-4.109, 5.609, 14.463], [-0.082, 7.622, 14.46], [1.931, 3.593, 14.46], [3.945, 4.601, 15.358], [-0.084, 2.584, 15.359], [-3.104, 3.592, 15.357], [0.921, 5.604, 15.357], [-2.099, 6.614, 15.361], [-0.588, 1.073, 16.26], [0.418, 4.092, 16.262], [-2.601, 5.106, 16.262], [1.427, 7.116, 16.254], [-1.594, 8.125, 16.26], [-1.593, 3.091, 17.152], [-0.586, 6.111, 17.154], [1.428, 2.083, 17.158], [0.424, 9.134, 17.153], [2.432, 5.105, 17.153], [-0.584, 1.07, 18.052], [0.421, 4.086, 18.058], [-2.603, 5.112, 18.057], [1.427, 7.117, 18.04], [-1.599, 8.129, 18.053], [-0.094, 2.565, 18.97], [0.92, 5.597, 18.946], [-2.089, 6.633, 18.971], [-3.102, 3.6, 18.945], [3.944, 4.599, 18.953]]}, "structure_relaxed_in_r2scan": {"lattice_angstrom": [[5.035, 5.035, 0.0], [-5.035, 5.035, 0.0], [-1.152, -0.527, 34.316]], "species": ["Nb", "Nb", "Nb", "Nb", "Nb", "B", "B", "B", "B", "B", "B", "B", "B", "B", "B", "Nb", "Nb", "Nb", "Nb", "Nb", "C", "C", "C", "C", "C", "C", "C", "C", "C", "C", "C", "C", "C", "C", "C", "C", "C", "C", "C", "C", "C", "C", "C", "C", "C", "C", "C", "C", "C", "C", "C", "C", "C", "C", "C", "C", "C", "C", "C", "C", "C", "C", "C", "C", "C", "C", "C", "C", "C", "C", "C", "C", "C", "C", "C", "C", "C", "C", "C", "C", "C", "C", "C", "C", "C", "C", "C", "C", "C", "C", "C", "C", "C", "C", "C", "C", "C", "C", "C", "C", "C", "C", "C", "C", "C", "C", "C", "C", "C", "C", "C", "C", "C", "C", "C", "C", "C", "C", "C", "C", "C", "C", "C", "C", "C", "C", "C", "C", "C", "C", "C", "C", "C", "C", "C", "C", "C", "C", "C", "C", "C", "C", "C", "C", "C", "C", "C", "C", "C", "C", "C", "C", "C", "C", "C", "C", "C", "C", "C", "C", "C", "C", "C", "C", "C", "C", "C", "C", "C", "C", "C", "C", "C", "C", "C", "C", "C", "C", "C", "C", "C", "C", "C", "Nb", "Nb", "Nb", "Nb", "Nb", "B", "B", "B", "B", "B", "B", "B", "B", "B", "B", "Nb", "Nb", "Nb", "Nb", "Nb", "B", "B", "B", "B", "B", "B", "B", "B", "B", "B", "Nb", "Nb", "Nb", "Nb", "Nb", "B", "B", "B", "B", "B", "B", "B", "B", "B", "B", "Nb", "Nb", "Nb", "Nb", "Nb", "B", "B", "B", "B", "B", "B", "B", "B", "B", "B"], "cartesian_positions_angstrom": [[1.016, 8.067, -14.482], [-1.023, 2.006, -14.479], [-0.008, 5.034, -14.398], [3.006, 4.024, -14.427], [-3.02, 6.046, -14.422], [5.03, 5.037, -13.536], [-1.999, 4.048, -13.527], [1.99, 6.018, -13.522], [1.002, 2.981, -13.479], [-1.011, 7.09, -13.479], [2.511, 7.551, -12.665], [-1.452, 5.612, -12.61], [1.437, 4.458, -12.603], [-0.419, 8.618, -12.607], [0.409, 1.45, -12.603], [3.321, 5.445, -11.765], [-3.327, 4.623, -11.758], [0.526, 6.582, -11.733], [-0.544, 3.482, -11.729], [-2.525, 7.553, -11.618], [-0.287, 8.486, -11.051], [0.28, 1.591, -11.046], [2.544, 4.163, -9.74], [-2.537, 5.914, -9.744], [2.53, 5.846, -9.755], [-0.042, 9.196, -9.731], [0.045, 0.878, -9.729], [-2.526, 4.226, -9.755], [0.004, 4.242, -9.724], [-0.003, 5.832, -9.724], [-1.257, 6.21, -8.933], [1.26, 3.865, -8.935], [-1.26, 3.876, -8.928], [1.263, 6.192, -8.928], [-3.782, 3.857, -8.924], [3.785, 6.215, -8.923], [3.768, 3.874, -8.872], [-3.762, 6.199, -8.876], [1.264, 7.544, -8.117], [-1.267, 2.526, -8.111], [-1.255, 7.553, -8.096], [1.263, 2.52, -8.101], [1.273, 5.03, -7.921], [-1.268, 5.041, -7.925], [3.782, 5.047, -7.912], [-3.778, 5.028, -7.915], [2.52, 2.519, -7.172], [0.006, 7.552, -7.178], [2.514, 7.558, -7.179], [0.001, 2.525, -7.185], [0.001, 5.035, -7.078], [2.522, 5.04, -7.063], [-2.517, 5.034, -7.068], [0.002, 10.074, -7.061], [-2.52, 6.311, -6.227], [-0.003, 3.763, -6.235], [2.519, 3.762, -6.226], [0.002, 6.308, -6.236], [-2.516, 3.765, -6.23], [0.002, 1.281, -6.231], [-0.002, 8.799, -6.228], [2.517, 6.314, -6.231], [-1.257, 6.308, -5.342], [1.258, 6.312, -5.342], [1.259, 8.798, -5.342], [-1.257, 3.762, -5.34], [-1.259, 8.798, -5.337], [1.256, 3.766, -5.342], [-1.258, 1.276, -5.343], [1.259, 1.276, -5.338], [3.777, 5.039, -4.455], [-3.777, 5.035, -4.456], [-1.259, 5.035, -4.456], [1.259, 5.039, -4.456], [-1.259, 7.552, -4.445], [1.259, 7.556, -4.445], [-1.258, 2.518, -4.444], [1.259, 2.521, -4.445], [0.0, 0.0, -3.561], [0.0, 2.518, -3.561], [-2.518, 2.518, -3.561], [-2.518, 5.036, -3.561], [2.518, 2.518, -3.561], [2.518, 5.036, -3.561], [0.0, 5.036, -3.561], [0.0, 7.553, -3.561], [0.0, 1.259, -2.67], [0.0, 3.777, -2.67], [-2.518, 3.777, -2.67], [-2.518, 6.294, -2.67], [2.518, 3.777, -2.67], [2.518, 6.294, -2.67], [0.0, 6.294, -2.67], [0.0, 8.812, -2.67], [-3.777, 3.777, -1.78], [1.259, 1.259, -1.78], [-1.259, 1.259, -1.78], [-1.259, 3.777, -1.78], [-1.259, 6.294, -1.78], [3.777, 3.777, -1.78], [1.259, 3.777, -1.78], [1.259, 6.294, -1.78], [-3.777, 5.036, -0.89], [1.259, 2.518, -0.89], [-1.259, 2.518, -0.89], [-1.259, 5.036, -0.89], [-1.259, 7.553, -0.89], [3.777, 5.036, -0.89], [1.259, 5.036, -0.89], [1.259, 7.553, -0.89], [-2.518, 2.518, 0.0], [-2.518, 5.036, 0.0], [0.0, 0.0, 0.0], [0.0, 2.518, 0.0], [0.0, 5.036, 0.0], [0.0, 7.553, 0.0], [2.518, 2.518, 0.0], [2.518, 5.036, 0.0], [-2.518, 3.777, 0.89], [-2.518, 6.294, 0.89], [0.0, 1.259, 0.89], [0.0, 3.777, 0.89], [0.0, 6.294, 0.89], [0.0, 8.812, 0.89], [2.518, 3.777, 0.89], [2.518, 6.294, 0.89], [-1.259, 1.259, 1.78], [-1.259, 3.777, 1.78], [-3.777, 3.777, 1.78], [1.259, 1.259, 1.78], [1.259, 3.777, 1.78], [1.259, 6.294, 1.78], [-1.259, 6.294, 1.78], [3.777, 3.777, 1.78], [-1.259, 2.518, 2.67], [-1.259, 5.036, 2.67], [-3.777, 5.036, 2.67], [1.259, 2.518, 2.67], [1.259, 5.036, 2.67], [1.259, 7.553, 2.67], [-1.259, 7.553, 2.67], [3.777, 5.036, 2.67], [0.0, 0.0, 3.561], [0.0, 2.518, 3.561], [-2.518, 2.518, 3.561], [-2.518, 5.036, 3.561], [2.518, 2.518, 3.561], [2.518, 5.036, 3.561], [0.0, 5.036, 3.561], [0.0, 7.553, 3.561], [-2.518, 3.779, 4.394], [-0.003, 3.782, 4.401], [2.519, 3.783, 4.411], [0.006, 8.815, 4.412], [-2.518, 6.291, 4.501], [-0.001, 6.295, 4.501], [2.516, 6.284, 4.502], [0.001, 1.252, 4.505], [-1.27, 3.775, 5.235], [-3.756, 3.768, 5.254], [1.255, 3.789, 5.257], [3.778, 3.781, 5.264], [1.256, 6.294, 5.428], [-1.268, 6.295, 5.425], [-3.772, 6.29, 5.435], [-1.252, 1.256, 5.429], [-1.264, 2.605, 6.202], [1.278, 7.626, 6.237], [1.266, 2.616, 6.235], [-1.275, 4.946, 6.231], [-1.263, 7.64, 6.25], [1.242, 4.966, 6.266], [-3.769, 4.926, 6.268], [3.783, 4.947, 6.287], [0.021, 7.951, 7.004], [-0.021, 2.937, 7.02], [-0.038, 4.606, 7.047], [2.515, 2.983, 7.069], [-2.485, 2.873, 7.077], [2.498, 4.651, 7.088], [-2.508, 4.576, 7.094], [0.02, 9.583, 7.095], [-0.114, 2.294, 8.367], [2.885, 6.487, 9.019], [-4.163, 5.489, 9.03], [-1.196, 4.467, 8.992], [1.918, 3.543, 9.089], [-0.176, 7.574, 9.07], [-0.124, 2.51, 9.929], [0.796, 5.53, 9.917], [-2.146, 6.533, 9.933], [-3.184, 3.44, 9.935], [3.907, 4.513, 9.958], [1.353, 7.003, 10.798], [-2.673, 5.002, 10.805], [-0.664, 0.99, 10.825], [0.347, 4.02, 10.828], [-1.671, 8.039, 10.843], [-1.661, 3.004, 11.747], [-0.665, 6.007, 11.761], [1.358, 1.985, 11.776], [2.359, 5.012, 11.737], [0.357, 9.048, 11.749], [-1.659, 8.035, 12.661], [-0.654, 0.984, 12.647], [1.361, 7.018, 12.646], [0.342, 4.003, 12.64], [-2.667, 5.01, 12.642], [3.873, 4.513, 13.563], [-0.161, 2.498, 13.565], [-3.179, 3.499, 13.558], [0.852, 5.516, 13.557], [-2.165, 6.514, 13.562], [2.873, 6.524, 14.458], [-1.16, 4.508, 14.457], [-4.186, 5.519, 14.461], [-0.155, 7.526, 14.47], [1.846, 3.488, 14.446], [3.875, 4.51, 15.367], [-0.155, 2.494, 15.368], [-3.176, 3.508, 15.358], [0.858, 5.509, 15.359], [-2.169, 6.518, 15.365], [-0.654, 0.978, 16.269], [0.348, 4.006, 16.273], [-2.666, 5.013, 16.274], [1.356, 7.026, 16.272], [-1.662, 8.037, 16.271], [-1.663, 3.0, 17.168], [-0.66, 6.019, 17.164], [1.362, 1.988, 17.192], [0.36, 9.041, 17.176], [2.368, 5.016, 17.184], [-0.648, 0.984, 18.07], [0.347, 3.998, 18.078], [-2.661, 5.021, 18.08], [1.359, 7.031, 18.069], [-1.67, 8.032, 18.072], [-0.16, 2.482, 18.992], [0.851, 5.505, 18.975], [-2.155, 6.537, 18.996], [-3.172, 3.512, 18.972], [3.88, 4.507, 18.982]]}}, {"contact_face": "(0001)", "contact_strains_percent": [-2.6, -6.3], "area_angstrom2": 38.0, "formula": "C120B40Nb24", "electron_barrier_eV": 3.96, "hole_barrier_eV": 1.33, "interface_energy_J_per_m2": 4.46, "k_mesh": [6, 4, 1], "largest_force_eV_per_angstrom": 0.335, "relaxation_settled": true, "thickest_mixed_layer_angstrom": 0.0, "contact_atoms": 64, "contact_atoms_over_3.6_angstrom_from_the_semiconductors": 41, "structure_from_the_learned_potential": {"lattice_angstrom": [[-5.035, 0.0, 0.0], [-2.518, -7.553, 0.0], [-2.507, -0.352, 34.17]], "species": ["B", "B", "B", "B", "B", "B", "B", "B", "B", "B", "Nb", "Nb", "Nb", "Nb", "C", "C", "C", "C", "C", "C", "C", "C", "C", "C", "C", "C", "C", "C", "C", "C", "C", "C", "C", "C", "C", "C", "C", "C", "C", "C", "C", "C", "C", "C", "C", "C", "C", "C", "C", "C", "C", "C", "C", "C", "C", "C", "C", "C", "C", "C", "C", "C", "C", "C", "C", "C", "C", "C", "C", "C", "C", "C", "C", "C", "C", "C", "C", "C", "C", "C", "C", "C", "C", "C", "C", "C", "C", "C", "C", "C", "C", "C", "C", "C", "C", "C", "C", "C", "C", "C", "C", "C", "C", "C", "C", "C", "C", "C", "C", "C", "C", "C", "C", "C", "C", "C", "C", "C", "C", "C", "C", "C", "C", "C", "C", "C", "C", "C", "C", "C", "C", "C", "C", "C", "Nb", "Nb", "Nb", "Nb", "Nb", "B", "B", "B", "B", "B", "B", "B", "B", "B", "B", "Nb", "Nb", "Nb", "Nb", "Nb", "B", "B", "B", "B", "B", "B", "B", "B", "B", "B", "Nb", "Nb", "Nb", "Nb", "Nb", "B", "B", "B", "B", "B", "B", "B", "B", "B", "B", "Nb", "Nb", "Nb", "Nb", "Nb"], "cartesian_positions_angstrom": [[-3.337, -2.44, -11.305], [-1.688, -2.44, -11.304], [-6.683, -5.442, -11.292], [-3.376, -5.443, -11.291], [-0.856, -0.912, -11.281], [-4.168, -0.912, -11.281], [-5.857, -6.945, -11.284], [-4.204, -6.945, -11.284], [-5.878, -3.961, -11.239], [-4.181, -3.963, -11.235], [-2.512, -6.891, -9.708], [-5.028, -2.426, -9.689], [-2.51, -0.919, -9.51], [-2.508, -4.008, -9.507], [-1.323, -2.511, -8.056], [-3.698, -2.509, -8.055], [-6.327, -5.489, -7.966], [-3.734, -5.487, -7.968], [-3.772, -7.113, -7.898], [-6.285, -7.115, -7.896], [-5.029, -2.513, -7.221], [-5.031, -5.125, -7.201], [-2.509, -2.512, -7.162], [-5.028, -7.452, -7.099], [-2.513, -5.135, -7.096], [-2.512, -7.472, -7.084], [-5.04, -3.81, -6.327], [-5.029, -1.233, -6.286], [-2.522, -1.227, -6.251], [-2.514, -3.809, -6.255], [-5.038, -6.265, -6.147], [-2.512, -6.297, -6.111], [-6.288, -3.784, -5.375], [-3.782, -3.799, -5.387], [-3.778, -1.255, -5.36], [-1.255, -1.251, -5.374], [-6.285, -6.29, -5.281], [-3.783, -6.29, -5.29], [-3.779, -2.532, -4.476], [-1.257, -2.513, -4.47], [-6.293, -7.557, -4.435], [-3.781, -5.033, -4.437], [-1.26, -0.003, -4.439], [-6.291, -5.028, -4.437], [-5.036, -5.036, -3.561], [-5.036, -2.518, -3.561], [-2.518, -5.036, -3.561], [-2.518, -2.518, -3.561], [-2.518, 0.0, -3.561], [0.0, 0.0, -3.561], [-5.036, -3.777, -2.67], [-5.036, -1.259, -2.67], [-2.518, -3.777, -2.67], [-2.518, -1.259, -2.67], [-5.036, -6.294, -2.67], [-2.518, -6.294, -2.67], [-3.777, -6.294, -1.78], [-3.777, -3.777, -1.78], [-6.294, -6.294, -1.78], [-6.294, -3.777, -1.78], [-1.259, -1.259, -1.78], [-3.777, -1.259, -1.78], [-3.777, -5.036, -0.89], [-3.777, -2.518, -0.89], [-6.294, -5.036, -0.89], [-1.259, -2.518, -0.89], [-1.259, 0.0, -0.89], [-3.777, 0.0, -0.89], [-2.518, -7.553, 0.0], [-2.518, -5.036, 0.0], [-5.036, -7.553, 0.0], [-5.036, -5.036, 0.0], [-5.036, -2.518, 0.0], [-2.518, -2.518, 0.0], [-2.518, -6.294, 0.89], [-2.518, -3.777, 0.89], [-5.036, -6.294, 0.89], [-5.036, -3.777, 0.89], [-5.036, -1.259, 0.89], [-2.518, -1.259, 0.89], [-3.777, -1.259, 1.78], [-6.294, -6.294, 1.78], [-1.259, -1.259, 1.78], [-3.777, -6.294, 1.78], [-3.777, -3.777, 1.78], [-1.259, -3.777, 1.78], [-6.294, -7.553, 2.67], [-6.294, -5.036, 2.67], [-3.777, -7.553, 2.67], [-3.777, -5.036, 2.67], [-3.777, -2.518, 2.67], [-1.259, -2.518, 2.67], [-2.518, -2.518, 3.561], [-5.036, -7.553, 3.561], [-5.036, -2.518, 3.561], [-2.518, -7.553, 3.561], [-2.518, -5.036, 3.561], [-5.036, -5.036, 3.561], [-5.034, -3.762, 4.438], [-2.517, -6.307, 4.44], [-2.52, -3.762, 4.442], [-5.039, -6.311, 4.443], [-5.032, -1.256, 4.472], [-2.507, -1.26, 4.471], [-3.775, -6.307, 5.323], [-3.782, -3.765, 5.321], [-1.256, -3.758, 5.321], [-6.298, -6.299, 5.326], [-1.251, -1.253, 5.38], [-3.77, -1.265, 5.372], [-6.298, -5.027, 6.159], [-3.783, -5.035, 6.158], [-1.255, -2.521, 6.275], [-3.776, -2.53, 6.27], [-3.774, -7.541, 6.28], [-6.293, -7.547, 6.263], [-5.04, -5.026, 6.998], [-2.522, -5.045, 6.998], [-2.516, -2.551, 7.162], [-5.038, -7.529, 7.165], [-2.51, -7.53, 7.194], [-5.03, -2.542, 7.193], [-5.037, -6.194, 7.982], [-2.522, -6.203, 7.992], [-5.039, -3.868, 7.992], [-2.52, -3.884, 7.989], [-2.52, -1.263, 8.083], [-5.036, -1.261, 8.133], [-3.771, -4.225, 8.804], [-6.286, -5.855, 8.802], [-6.306, -4.232, 8.809], [-3.792, -5.849, 8.808], [-3.71, -1.266, 8.976], [-1.327, -1.266, 8.978], [-2.501, -2.771, 10.471], [-5.018, -7.313, 10.472], [-5.02, -1.266, 10.669], [-5.015, -4.288, 10.751], [-2.496, -5.802, 10.755], [-4.158, -2.777, 12.31], [-5.884, -2.776, 12.311], [-6.675, -7.314, 12.311], [-3.367, -7.314, 12.312], [-1.681, -1.268, 12.313], [-3.328, -1.268, 12.314], [-1.672, -4.281, 12.358], [-4.19, -5.809, 12.358], [-3.335, -4.283, 12.359], [-5.852, -5.807, 12.36], [-5.021, -4.285, 14.074], [-2.503, -2.774, 14.096], [-5.022, -1.268, 14.034], [-5.021, -7.316, 14.097], [-2.503, -5.804, 14.072], [-4.179, -2.778, 15.847], [-1.655, -1.269, 15.846], [-6.696, -7.313, 15.847], [-4.176, -5.8, 15.85], [-1.658, -4.291, 15.85], [-5.863, -2.777, 15.847], [-3.351, -1.268, 15.846], [-3.346, -7.312, 15.847], [-5.866, -5.8, 15.85], [-3.348, -4.291, 15.85], [-5.02, -4.288, 17.616], [-2.502, -2.778, 17.608], [-5.02, -1.268, 17.613], [-5.02, -7.311, 17.61], [-2.502, -5.8, 17.615], [-4.173, -2.78, 19.375], [-1.66, -1.27, 19.375], [-6.692, -7.311, 19.376], [-4.176, -5.802, 19.375], [-1.659, -4.289, 19.378], [-5.867, -2.779, 19.376], [-3.344, -1.27, 19.375], [-3.348, -7.311, 19.376], [-5.865, -5.802, 19.375], [-3.346, -4.288, 19.378], [-5.02, -4.293, 21.132], [-2.502, -2.785, 21.179], [-5.019, -1.266, 21.125], [-5.019, -7.307, 21.162], [-2.502, -5.796, 21.14]]}, "structure_relaxed_in_r2scan": {"lattice_angstrom": [[-5.035, 0.0, 0.0], [-2.518, -7.553, 0.0], [-2.516, -0.337, 34.094]], "species": ["B", "B", "B", "B", "B", "B", "B", "B", "B", "B", "Nb", "Nb", "Nb", "Nb", "C", "C", "C", "C", "C", "C", "C", "C", "C", "C", "C", "C", "C", "C", "C", "C", "C", "C", "C", "C", "C", "C", "C", "C", "C", "C", "C", "C", "C", "C", "C", "C", "C", "C", "C", "C", "C", "C", "C", "C", "C", "C", "C", "C", "C", "C", "C", "C", "C", "C", "C", "C", "C", "C", "C", "C", "C", "C", "C", "C", "C", "C", "C", "C", "C", "C", "C", "C", "C", "C", "C", "C", "C", "C", "C", "C", "C", "C", "C", "C", "C", "C", "C", "C", "C", "C", "C", "C", "C", "C", "C", "C", "C", "C", "C", "C", "C", "C", "C", "C", "C", "C", "C", "C", "C", "C", "C", "C", "C", "C", "C", "C", "C", "C", "C", "C", "C", "C", "C", "C", "Nb", "Nb", "Nb", "Nb", "Nb", "B", "B", "B", "B", "B", "B", "B", "B", "B", "B", "Nb", "Nb", "Nb", "Nb", "Nb", "B", "B", "B", "B", "B", "B", "B", "B", "B", "B", "Nb", "Nb", "Nb", "Nb", "Nb", "B", "B", "B", "B", "B", "B", "B", "B", "B", "B", "Nb", "Nb", "Nb", "Nb", "Nb"], "cartesian_positions_angstrom": [[-3.346, -2.459, -11.314], [-1.686, -2.458, -11.315], [-6.687, -5.463, -11.298], [-3.378, -5.461, -11.293], [-0.859, -0.926, -11.31], [-4.173, -0.927, -11.309], [-5.859, -6.952, -11.285], [-4.209, -6.954, -11.283], [-5.888, -3.981, -11.233], [-4.179, -3.982, -11.229], [-2.516, -6.948, -9.737], [-5.03, -2.442, -9.753], [-2.517, -0.961, -9.582], [-2.518, -4.092, -9.412], [-1.314, -2.512, -8.073], [-3.723, -2.51, -8.068], [-6.328, -5.48, -7.965], [-3.736, -5.476, -7.964], [-3.778, -7.13, -7.912], [-6.296, -7.129, -7.911], [-5.037, -2.52, -7.229], [-5.032, -5.135, -7.189], [-2.517, -2.515, -7.169], [-5.038, -7.461, -7.097], [-2.514, -5.13, -7.084], [-2.52, -7.473, -7.084], [-5.033, -3.81, -6.334], [-5.036, -1.242, -6.292], [-2.517, -1.228, -6.256], [-2.517, -3.803, -6.258], [-5.034, -6.281, -6.142], [-2.52, -6.3, -6.112], [-6.283, -3.792, -5.384], [-3.785, -3.788, -5.382], [-3.781, -1.246, -5.37], [-1.255, -1.256, -5.368], [-6.291, -6.294, -5.286], [-3.78, -6.291, -5.28], [-3.779, -2.517, -4.478], [-1.256, -2.526, -4.475], [-6.294, -7.557, -4.434], [-3.78, -5.026, -4.441], [-1.26, -0.008, -4.438], [-6.291, -5.032, -4.443], [-5.036, -5.036, -3.561], [-5.036, -2.518, -3.561], [-2.518, -5.036, -3.561], [-2.518, -2.518, -3.561], [-2.518, 0.0, -3.561], [0.0, 0.0, -3.561], [-5.036, -3.777, -2.67], [-5.036, -1.259, -2.67], [-2.518, -3.777, -2.67], [-2.518, -1.259, -2.67], [-5.036, -6.294, -2.67], [-2.518, -6.294, -2.67], [-3.777, -6.294, -1.78], [-3.777, -3.777, -1.78], [-6.294, -6.294, -1.78], [-6.294, -3.777, -1.78], [-1.259, -1.259, -1.78], [-3.777, -1.259, -1.78], [-3.777, -5.036, -0.89], [-3.777, -2.518, -0.89], [-6.294, -5.036, -0.89], [-1.259, -2.518, -0.89], [-1.259, 0.0, -0.89], [-3.777, 0.0, -0.89], [-2.518, -7.553, 0.0], [-2.518, -5.036, 0.0], [-5.036, -7.553, 0.0], [-5.036, -5.036, 0.0], [-5.036, -2.518, 0.0], [-2.518, -2.518, 0.0], [-2.518, -6.294, 0.89], [-2.518, -3.777, 0.89], [-5.036, -6.294, 0.89], [-5.036, -3.777, 0.89], [-5.036, -1.259, 0.89], [-2.518, -1.259, 0.89], [-3.777, -1.259, 1.78], [-6.294, -6.294, 1.78], [-1.259, -1.259, 1.78], [-3.777, -6.294, 1.78], [-3.777, -3.777, 1.78], [-1.259, -3.777, 1.78], [-6.294, -7.553, 2.67], [-6.294, -5.036, 2.67], [-3.777, -7.553, 2.67], [-3.777, -5.036, 2.67], [-3.777, -2.518, 2.67], [-1.259, -2.518, 2.67], [-2.518, -2.518, 3.561], [-5.036, -7.553, 3.561], [-5.036, -2.518, 3.561], [-2.518, -7.553, 3.561], [-2.518, -5.036, 3.561], [-5.036, -5.036, 3.561], [-5.038, -3.765, 4.437], [-2.518, -6.307, 4.439], [-2.519, -3.762, 4.442], [-5.04, -6.308, 4.445], [-5.036, -1.259, 4.474], [-2.521, -1.259, 4.47], [-3.774, -6.303, 5.321], [-3.784, -3.762, 5.32], [-1.257, -3.759, 5.321], [-6.301, -6.302, 5.328], [-1.262, -1.262, 5.374], [-3.776, -1.254, 5.378], [-6.297, -5.028, 6.16], [-3.777, -5.033, 6.158], [-1.262, -2.526, 6.274], [-3.781, -2.524, 6.266], [-3.778, -7.545, 6.266], [-6.299, -7.541, 6.276], [-5.036, -5.036, 7.002], [-2.52, -5.034, 7.006], [-2.523, -2.537, 7.163], [-5.034, -7.526, 7.163], [-2.524, -7.521, 7.196], [-5.037, -2.545, 7.194], [-5.034, -6.203, 7.991], [-2.515, -6.195, 7.989], [-5.033, -3.874, 7.982], [-2.515, -3.862, 7.989], [-2.517, -1.255, 8.08], [-5.034, -1.258, 8.128], [-3.771, -4.21, 8.814], [-6.287, -5.853, 8.817], [-6.295, -4.206, 8.815], [-3.781, -5.854, 8.818], [-3.725, -1.261, 8.979], [-1.307, -1.254, 8.981], [-2.508, -2.746, 10.484], [-5.023, -7.341, 10.487], [-5.026, -1.266, 10.696], [-5.03, -4.28, 10.741], [-2.505, -5.807, 10.75], [-4.168, -2.781, 12.312], [-5.887, -2.781, 12.312], [-6.686, -7.309, 12.314], [-3.37, -7.308, 12.312], [-1.683, -1.268, 12.309], [-3.338, -1.27, 12.309], [-1.678, -4.286, 12.349], [-4.196, -5.805, 12.358], [-3.342, -4.286, 12.354], [-5.86, -5.804, 12.354], [-5.031, -4.286, 14.085], [-2.506, -2.789, 14.093], [-5.029, -1.267, 14.015], [-5.032, -7.306, 14.101], [-2.508, -5.811, 14.091], [-4.188, -2.78, 15.825], [-1.662, -1.272, 15.824], [-6.706, -7.317, 15.825], [-4.184, -5.802, 15.824], [-1.667, -4.292, 15.821], [-5.869, -2.776, 15.824], [-3.359, -1.27, 15.821], [-3.352, -7.313, 15.823], [-5.873, -5.8, 15.826], [-3.356, -4.288, 15.823], [-5.031, -4.307, 17.571], [-2.512, -2.786, 17.567], [-5.029, -1.259, 17.611], [-5.03, -7.303, 17.565], [-2.511, -5.791, 17.57], [-4.184, -2.778, 19.326], [-1.672, -1.269, 19.332], [-6.7, -7.31, 19.327], [-4.186, -5.801, 19.322], [-1.67, -4.287, 19.329], [-5.878, -2.778, 19.325], [-3.353, -1.27, 19.333], [-3.36, -7.309, 19.325], [-5.874, -5.8, 19.329], [-3.357, -4.287, 19.326], [-5.03, -4.279, 21.06], [-2.517, -2.792, 21.092], [-5.029, -1.262, 21.046], [-5.03, -7.294, 21.087], [-2.513, -5.805, 21.052]]}}], "notes_on_the_results": {"notes": ["the search could add or remove atoms at the chemical potentials given, as if from a reservoir, and the interface energy includes what that gained; had the two crystals been their only source, with pure elements left over, the same cells would give 5.25 J/m², or less if those elements reacted in turn"]}, "run_times": ["structure search with the learned potential PET-MAD, 2 runs (184 to 243 atoms): 1,222 to 1,530 s each on 16 vCPUs (AMD EPYC).", "r²SCAN relaxation in our DFT code, 2 runs (184 to 243 atoms): 270 to 307 s each on 16 vCPUs (AMD EPYC).", "r²SCAN single point in our DFT code (243 atoms): 855 s on 16 vCPUs (Intel Xeon).", "r²SCAN single point in our DFT code (184 atoms): 421 s on 16 vCPUs (Intel Xeon)."]}